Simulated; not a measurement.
{"formula": "Be4Si2O7(OH)2", "space_group": "Cmc2_1", "property": "the elastic constants, and the bulk, shear and Young's moduli", "method": {"name": "small strains, starting from the crystal as relaxed in BLYP", "program": "our DFT code", "run_in": "BLYP", "as_run": ["Our DFT code strained the relaxed crystal, in BLYP."], "in_general": "The cell is strained slightly along each independent direction, its atoms are relaxed, and the elastic constants are read from the stresses, in the ground state's own method and magnetic order. The moduli are Hill's means for a dense polycrystal at 0 K. They say how a perfect crystal gives at first, and nothing of when it yields or breaks. Our DFT code, VASP or ABINIT gives the forces and stresses, and our own scripts fit the constants to them. Outside our DFT code they also relax the atoms, and they correct VASP's stress for its cutoff."}, "notes": ["Our DFT code strained the relaxed crystal, in BLYP."], "structure": {"cell": {"a": 8.849, "b": 15.624, "c": 4.653}, "sites": [["Be", "8b", 0.1747, 0.0513, 0], ["Be", "8b", 0.1758, 0.281, 0.4945], ["H", "4a", 0, 0.1293, 0.8105], ["H", "4a", 0, 0.2036, 0.2967], ["Si", "8b", 0.1765, 0.3847, 0.9961], ["O", "4a", 0, 0.0829, 0.9493], ["O", "4a", 0, 0.2494, 0.4382], ["O", "4a", 0, 0.4104, 0.9436], ["O", "8b", 0.2128, 0.2919, 0.8404], ["O", "8b", 0.2152, 0.0421, 0.3461], ["O", "8b", 0.216, 0.3747, 0.3399]], "relaxed_in": "BLYP", "starting_structure": "a measured one from the Crystallography Open Database"}, "values": {"bulk_modulus_in_GPa": 82, "shear_modulus_in_GPa": 74, "Young's_modulus_in_GPa": 170}, "notes_on_the_results": {"notes": ["Elastic constants in GPa (atoms relaxed under strains of about 1%, x along a and y in the plane of a and b): C₁₁ = 234, C₁₂ = 25.5, C₁₃ = 31.4, C₂₂ = 144, C₂₃ = 17.5, C₃₃ = 228, C₄₄ = 87.0, C₅₅ = 55.0, C₆₆ = 61.5.", "A polycrystal, by Hill's mean: bulk modulus 81.5 GPa, shear modulus 73.9 GPa, Young's modulus 170 GPa, Poisson's ratio 0.15."]}, "run_times": {"this_calculation": ["Our DFT code, BLYP relaxation in a fixed cell for the elastic constants, 7 runs (34 atoms, 60 k-points): from 11 s (4 steps) to 31 s (5 steps) on 16 vCPUs, summing to 2.2 min."]}}